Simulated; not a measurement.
{"formula": "LaAgGa", "space_group": "Imm2", "property": "relaxed structure and formation energy", "method": {"name": "r²SCAN", "program": "dft", "known_error": "On alloys and other crystals with few anions or none in our tests, it missed measured formation enthalpies by 0.05 eV per atom and volumes by 1.5% on average. Its competing phases and elements may have used any of our builds. Put on one zero, their energies agreed within 0.13 meV per atom in nine of ten, but about one magnetic run in fifty ended in another state."}, "notes": ["A learned potential took the relaxation's first steps, and DFT finished it. No distortion of lower symmetry was looked for, except any that an order of spins or orbitals brings, so the crystal may be unstable against one.", "The hull is built from a list of measured and predicted phases of these elements, in the same method. Most of those were relaxed by a learned potential and then loosely by DFT, which in a few left the potential's cell as it was.", "In our tests the cohesive energies of 22 transition metals missed by 0.4 eV per atom on average, and a compound carries its elements' errors in proportion.", "The states at the Fermi level are averaged over about 0.1 eV.", "A label such as La1 counts that element's sites, in the structure's order.", "The formation energy is relative to double hcp La, fcc Ag and α-Ga."], "caution": "Some of these results are doubtful; see the notes after them.", "values": {"formation_energy_eV_per_atom": -0.565, "energy_above_hull_meV_per_atom": 0, "cohesive_energy_eV_per_atom": 3.78, "band_gap_eV": 0.0, "states_at_fermi_level_per_eV_per_atom": 0.44, "unenhanced_sommerfeld_coefficient_mJ_per_K2_per_mol_of_atoms": 1.05, "density_g_per_cm3": 7.43, "volume_Å3_per_atom": 23.57, "magnetic_order": "none", "dimensions_of_bonding": 3, "is_polar": true, "nearest_neighbours_Å": {"Ag–Ga": 2.73, "La–Ga": 3.18}, "neighbours": {"La1": "6 Ga (4 at 3.18 and 2 at 3.35 Å), 6 Ag (4 at 3.34 and 2 at 3.36 Å) and 2 La at 3.76 Å", "La2": "6 Ga (2 at 3.22 and 4 at 3.49 Å), 6 Ag (2 at 3.24 and 4 at 3.26 Å) and 2 La at 3.76 Å", "Ag": "3 Ga (2 at 2.73 and 1 at 2.76 Å), 6 La at 3.24 to 3.36 Å and 1 Ag at 3.25 Å", "Ga": "3 Ag (2 at 2.73 and 1 at 2.76 Å), 1 Ga at 2.83 Å and 6 La at 3.18 to 3.49 Å"}, "lowest_mixture_of_other_formulas": [{"formula": "LaAg2", "space_group": "Imma", "share_of_atoms": 0.5, "formation_energy_eV_per_atom": -0.3, "structure_is_from": "the Materials Project"}, {"formula": "LaGa2", "space_group": "P6/mmm", "share_of_atoms": 0.5, "formation_energy_eV_per_atom": -0.819, "structure_is_from": "the Materials Project"}], "energy_above_that_mixture_meV_per_atom": -5}, "structure": {"cell": {"a": 4.725, "b": 7.455, "c": 8.031}, "sites": [["La", "2a", 0, 0, 0], ["La", "2b", 0, 0.5, 0.0582], ["Ag", "4d", 0, 0.2178, 0.3657], ["Ga", "4d", 0, 0.3103, 0.6982]], "relaxed_in": "r²SCAN", "before_relaxation": {"source": "a calculated one, made by putting other elements into a structure from the Materials Project or the Crystallography Open Database and relaxing it with the learned potential PET-OMat", "space_group": "Imm2", "cell": {"a": 4.765, "b": 7.421, "c": 8.131}, "sites": [["La", "2a", 0, 0, 0], ["La", "2b", 0, 0.5, 0.0432], ["Ag", "4d", 0, 0.2261, 0.3573], ["Ga", "4d", 0, 0.3036, 0.6892]]}}, "notes_on_the_results": {"notes": ["Learned potentials relaxed some other structures of this formula and put them higher, and DFT didn't calculate them, so one may still be lower. The nearest is in space group C2/m, and is estimated to lie about 30 meV per atom higher.", "The relaxed crystal is itself among the listed phases, one built by analogy with a form of CeAgGa.", "No lower state came from starting with parallel or opposed spins."]}, "run_times": {"relaxation_and_ground_state": ["The learned potential PET-MAD, first guess at the structure, which DFT may not use (6 atoms): 16 s on 4 vCPUs (Intel Xeon).", "r²SCAN single point, 9 runs: from 10 s (6 atoms, 256 k-points, light settings) to 41 s (12 atoms, 128 k-points, spin-polarised, light settings) on 4 vCPUs (AMD EPYC), summing to 3.6 min.", "r²SCAN single point, 2 runs (12 atoms, 128 k-points, spin-polarised, light settings): 18 to 24 s each on 16 vCPUs (AMD EPYC).", "r²SCAN relaxation (6 atoms, 288 k-points, 5 steps): 22 s on 4 vCPUs (AMD EPYC).", "r²SCAN single point with band energies (6 atoms, 320 k-points, bands at 231 k-points): 12 s on 16 vCPUs (AMD EPYC).", "Together these used 32 vCPU-minutes."]}}